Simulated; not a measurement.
{"formula": "CsOH·3H2O", "space_group": "P2_1/c", "property": "point defect", "of": {"defect": "H vacancy", "site": ["H", "4e", 0.3532, 0.6577, 0.4073]}, "method": {"name": "HSE06 supercell at one k-point, with the atoms held where r²SCAN+rVV10 left them after a search in PBEsol, and corrected for its size", "program": "VASP 6.6.1, with our DFT code for the band gap and the permittivities, and pydefect 0.10.1 for the correction"}, "notes": ["Each charge's spin was chosen at a k-point that splits degenerate levels, and in PBEsol unless another came close there, so a higher one may be the true one. Only the nearest neighbours are listed, so longer bonds may be left out.", "The remaining notes are on the crystal's structure and ground state.", "The gap in r²SCAN+rVV10 is typically 20 to 30% too narrow, by our tests."], "caution": "Some of these results are doubtful; see the notes after them.", "values": {"host_band_gap_eV": 6.51, "stable_charges": [3, 2, 1, -1], "transition_levels": [{"charges": "+3/+2", "above_valence_band_eV": 0.88, "below_conduction_band_eV": 5.63}, {"charges": "+2/+1", "above_valence_band_eV": 2.01, "below_conduction_band_eV": 4.5}, {"charges": "+1/-1", "above_valence_band_eV": 2.4, "below_conduction_band_eV": 4.11}]}, "structure": {"cell": {"a": 8.597, "b": 5.923, "c": 12.125, "beta": 127.78}, "sites": [["Cs", "4e", 0.1822, 0.1578, 0.2428], ["O", "4e", 0.002, 0.7067, 0.0973], ["O", "4e", 0.2696, 0.6281, 0.4361], ["O", "4e", 0.3042, 0.5345, 0.111], ["O", "4e", 0.4957, 0.1831, 0.1369], ["H", "4e", 0.1129, 0.1207, 0.4807], ["H", "4e", 0.1152, 0.6448, 0.1048], ["H", "4e", 0.3013, 0.6491, 0.0518], ["H", "4e", 0.3419, 0.5129, 0.5102], ["H", "4e", 0.3532, 0.6577, 0.4073], ["H", "4e", 0.4294, 0.6295, 0.263], ["H", "4e", 0.4235, 0.1724, 0.6268]], "relaxed_in": "r²SCAN+rVV10", "starting_structure": "a measured one from the Crystallography Open Database"}, "ground_state": {"method": "r²SCAN+rVV10", "program": "our DFT code", "energy_above_hull_meV_per_atom": 0, "magnetic_order": "none"}, "notes_on_the_results": {"notes": ["Charges from +3 to −1 were calculated, in a supercell of 96 atoms whose images lie 10.4 Å apart. There, at one mean-value k-point, away from Γ, VASP relaxed twelve defect structures with PBEsol, and then, with r²SCAN+rVV10, the best at each charge that the defect held. A relaxation stops, often at its first step in the second functional, once it is predicted to gain under 4 meV more in the first or 8 meV in the second, and that gain is counted. One that runs out of steps may have up to 50 meV left. The size correction (after Kumagai and Oba) uses a static permittivity of 6.7 to 7.7 by axis. Of three sites it is on the one that is lowest at a charge of −1, by 0.22 and 0.58 eV in PBEsol. Its other charges were started only there, and on another site its levels may differ. Of the seven sites that H has, only three were calculated.", "VASP then ran HSE06 on five of the defect's structures and on the perfect cell, with the atoms held. Those are the states that were stable in r²SCAN or might become so, and the hybrid hasn't tested any other charge. The valence-band top is the perfect cell's highest level, moved by r²SCAN's step from its k-point to the true top, and the gap of 6.5 eV is HSE06's by our DFT code.", "As the Fermi level rises through the gap, the defect's charge goes from +3 to +2, then +1, then −1. (+3/+2) lies 0.88 eV above the valence-band top and 5.63 eV below the conduction-band bottom. (+2/+1) lies 2.01 eV above the valence-band top and 4.50 eV below the conduction-band bottom. (+1/−1) lies 2.40 eV above the valence-band top and 4.11 eV below the conduction-band bottom. It takes more than one electron at once (negative U), and there the charge 0 lies 0.57 eV higher.", "Counting from the valence-band top, the study from r²SCAN+rVV10's energies, in the same gap, has (+3/+2) at 0.86 eV; (+2/+1) at 1.87 eV; (+1/−1) at 2.25 eV.", "At a charge of −1, its nearest O (at first 0.99 Å away) moves about 0.4 Å outwards. At a charge of +1, its nearest O (at first 0.99 Å away) moves about 0.8 Å inwards, and two O have formed a bond of 1.47 Å. At a charge of +2, with one unpaired electron and 97% of the atoms' spin on two O, its nearest O (at first 0.99 Å away) moves about 0.7 Å inwards, and two O have formed a bond of 1.35 Å. At a charge of +3, with two unpaired electrons and 97% of the atoms' spin on two O, one O atom nearby moves 1.1 Å towards the site, and then has 1 O at 1.23 Å, while one other O atom moves 0.6 Å towards the site.", "At a charge of +2, HSE06 leaves a force of 1.5 eV/Å, net of any in the perfect cell, on an atom, so that state might gain up to some tenths of an eV by relaxing.", "In the study in r²SCAN, the last hole at a charge of +3 and +2 is bound hardly more deeply, if at all, than one that traps itself in the perfect crystal, which gains 1.72 eV with its self-interaction avoided. So it may belong or pass to the host, and those charges may not be stable. HSE06 often makes so wide a gap too narrow, by a few tenths of an eV or, in the widest, by over 2 eV, so levels may lie further from one edge or both than is given, and one just inside the true gap may be missed.", "The remaining notes are on the crystal's structure and ground state.", "Its volume ends 6% smaller than in the measured structure from which it began. The calculation leaves out thermal and zero-point expansion."], "on_the_method": {"known_error": "This sort of defect wasn't checked systematically, but donors' levels deeper than 0.1 eV were 0.3 eV from measured ones on average, and anion vacancies' 0.5 eV."}}, "run_times": {"this_property": ["Our DFT code, r²SCAN single point, 2 runs (48 atoms): 7 s (24 k-points) and 13 s (80 k-points) on 16 vCPUs (AMD EPYC).", "Our DFT code, r²SCAN single point with band energies, 2 runs (48 atoms, 24 k-points): 8 s (bands at 21 k-points) and 16 s (bands at 72 k-points) on 16 vCPUs (AMD EPYC).", "Our DFT code, HSE06 single point with band energies (48 atoms, 12 k-points, bands at 2 k-points): 1.9 min on 16 vCPUs (AMD EPYC).", "Our DFT code, r²SCAN single point with band energies (48 atoms, 48 k-points, bands at 4 k-points): 9 s on 16 vCPUs (AMD EPYC).", "Our DFT code, r²SCAN DFPT Γ-point phonons, permittivity and Born charges with their ground state (48 atoms, 24 k-points, further k-points of its own for the field's response): 74 s on 16 vCPUs (AMD EPYC).", "pydefect, finite-size charge corrections, 17 runs: 2 to 3 s each on 4 vCPUs, summing to 41 s.", "Its runs, timed or not, include those on the perfect crystal, and the semilocal search for the defect's structures."]}}